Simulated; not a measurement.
{"formula": "MgHf3", "space_group": "I4/mmm", "property": "relaxed structure and formation energy", "method": {"name": "r²SCAN", "program": "dft", "known_error": "On alloys and other crystals with few anions or none in our tests, it missed measured formation enthalpies by 0.05 eV per atom and volumes by 1.5% on average. Its competing phases and elements may have used any of our builds. Put on one zero, their energies agreed within 0.13 meV per atom in nine of ten, but about one magnetic run in fifty ended in another state."}, "notes": ["A learned potential took the relaxation's first steps, and DFT finished it. No distortion of lower symmetry was looked for, except any that an order of spins or orbitals brings, so the crystal may be unstable against one.", "The values with spin–orbit coupling rest on a further run, with no atom moved. All the others leave it out.", "The hull is built from a list of measured and predicted phases of these elements, in the same method. Most of those were relaxed by a learned potential and then loosely by DFT, which in a few left the potential's cell as it was.", "In our tests the cohesive energies of 22 transition metals missed by 0.4 eV per atom on average, and a compound carries its elements' errors in proportion.", "The states at the Fermi level are averaged over about 0.1 eV.", "A label such as Hf1 counts that element's sites, in the structure's order.", "The formation energy is relative to hcp Mg and hcp Hf.", "The relaxed crystal is itself among the listed phases, one from the Materials Project."], "structure": {"cell": {"a": 4.388, "c": 8.992}, "sites": [["Mg", "2a", 0, 0, 0], ["Hf", "2b", 0, 0, 0.5], ["Hf", "4d", 0, 0.5, 0.25]], "relaxed_in": "r²SCAN", "before_relaxation": {"source": "a calculated one from the Materials Project", "space_group": "I4/mmm", "cell": {"a": 4.417, "c": 8.963}, "sites": [["Mg", "2a", 0, 0, 0], ["Hf", "2b", 0, 0, 0.5], ["Hf", "4d", 0, 0.5, 0.25]]}}, "values": {"formation_energy_eV_per_atom": 0.098, "energy_above_hull_meV_per_atom": 102, "cohesive_energy_eV_per_atom": 5.1, "band_gap_eV": 0.0, "states_at_fermi_level_per_eV_per_atom": 0.57, "unenhanced_sommerfeld_coefficient_mJ_per_K2_per_mol_of_atoms": 1.34, "density_g_per_cm3": 10.74, "volume_Å3_per_atom": 21.64, "magnetic_order": "none", "formation_energy_with_spin_orbit_eV_per_atom": 0.099, "band_gap_with_spin_orbit_eV": 0.0, "states_at_fermi_level_with_spin_orbit_per_eV_per_atom": 0.58, "dimensions_of_bonding": 3, "is_polar": false, "nearest_neighbours_Å": {"Hf–Hf": 3.1, "Mg–Hf": 3.1}, "neighbours": {"Mg": "12 Hf (4 at 3.10 and 8 at 3.14 Å) [cuboctahedron]", "Hf1": "4 Mg at 3.10 Å and 8 Hf at 3.14 Å [cuboctahedron]", "Hf2": "8 Hf (4 at 3.10 and 4 at 3.14 Å) and 4 Mg at 3.14 Å [cuboctahedron]"}, "lowest_mixture_of_other_formulas": [{"formula": "MgHf", "space_group": "P4/nmm", "share_of_atoms": 0.5, "formation_energy_eV_per_atom": -0.007, "structure_is_from": "Alexandria"}, {"formula": "Hf", "share_of_atoms": 0.5}], "energy_above_that_mixture_meV_per_atom": 102}, "notes_on_the_results": {"notes": ["Another structure of this formula, one built by analogy with a form of MgZr₃, in space group Pm-3m, lies 7 meV per atom above the crystal.", "No lower state came from starting with parallel or opposed spins."]}, "run_times": {"relaxation_and_ground_state": ["The learned potential PET-MAD, first guess at the structure, which DFT may not use (4 atoms): 16 s on 4 vCPUs (AMD EPYC).", "r²SCAN single point, 12 runs: from 8 s (4 atoms, 392 k-points, light settings) to 47 s (8 atoms, 216 k-points, spin-polarised, light settings) on 4 vCPUs (Intel Xeon), summing to 4.1 min.", "r²SCAN relaxation (4 atoms, 432 k-points, 5 steps): 18 s on 4 vCPUs (Intel Xeon).", "r²SCAN relaxation (4 atoms, 15×15×15 k-mesh, 5 steps): 12 s on 16 vCPUs (AMD EPYC).", "r²SCAN single point with band energies (4 atoms, 600 k-points, bands at 307 k-points): 19 s on 4 vCPUs (Intel Xeon).", "r²SCAN single point with density of states (4 atoms, 2,025 k-points): 27 s on 4 vCPUs (Intel Xeon).", "r²SCAN+SOC single point with density of states (4 atoms, 2,025 k-points): 23 s on 16 vCPUs (AMD EPYC).", "Together these used 31 vCPU-minutes."]}}